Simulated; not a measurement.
{"material": "W(110) on Nb₂O₅(111) (B-type pentoxide structure)", "family": "metal films on oxides and halides", "design": {"metal": "W(110)", "substrate": "Nb2O5(111)"}, "interface": "W(110) on Nb₂O₅(111) (B-type pentoxide structure)", "metal_structure": "bcc", "model": "A clean film on a clean face, at 0 K. It is strained to a common cell with at least six of its atoms to a layer, and never to a smaller one or a multiple of that, even where the two lattices match, so it usually meets the face at many different sites. The work of adhesion is the work to part them, or twice the metal's surface energy if that is less. The contact angle follows from it by the Young–Dupré equation.", "method": "r²SCAN+rVV10 with PAW at 450 eV, in the DFT code. The learned potential PET-MAD searched for the face's reconstruction and the film's placing, and DFT relaxed the lowest that it found, with the ceramic's lower half held and the film's outer layers rigid. There is no dipole correction. Each material's crystal and surface energy, and an insulator's band edges, were calculated once beforehand, and aren't among this design's timed runs.", "check_against_measurements": {"summary": "The work of adhesion was compared with published wetting, mostly read at second hand (Harding 1970, Ogino 1973, Li 1992, Gladkikh 2015, and others). Nearly all is of liquid drops, whose works were divided by 0.78, the median ratio of the liquids' measured tensions to the calculated surface energies. On 46 pairs, changes were 0.73 J/m² off, against 0.84 for predicting none, but changes of substrate alone were no better than predicting none, and Fe, Co and Ni on silica came out about 1 J/m² too low. So the least change is supported only for a change of metal. A single contact angle, fitted to all pairs, does better, at 0.60. Pairs that reacted in the laboratory were left out, though some are allowed here, such as Ti on MgO. The angle was not scored, and the height and the barrier are unchecked. Three pairs that were found later, on Y₂O₃ and BaTiO₃, were missed by 0.4 to 0.6 J/m², and leave those figures nearly as they are. Only 16 of the listed crystals were compared, so the rest are unchecked, as are films of Sb, Bi and compounds.", "properties": {"work of adhesion": {"bar": "missed, with an error in a change of 0.73 J/m² where at most 0.45 was allowed, and 73% of signs right where 80% were needed", "least_change_taken_as_resolved": "0.8 J/m²"}}, "failed": {"a work of adhesion's change between two substrates": "an error in a change of 0.68 J/m², against a bar of 0.45 and 0.60 for predicting no change"}}, "warnings": ["A barrier below about 1 eV may be no barrier at all, since r²SCAN's Fermi level stops near its own conduction edge, which lies up to 0.8 eV below HSE06's.", "There is no Hubbard U, and no spin unless the metal is a magnet, so electrons that pass to the oxide's cations are poorly described."], "work_of_adhesion_J_per_m2": 2.03, "work_to_part_J_per_m2": 2.03, "work_to_part_before_sides_relax_J_per_m2": 4.27, "work_to_part_by_PET_MAD_J_per_m2": 1.46, "contact_angle_degrees": 119, "metal_surface_energy_J_per_m2": 3.91, "ceramic_surface_energy_mean_of_both_faces_J_per_m2": 0.99, "first_layer_above_highest_ceramic_atom_angstrom": 1.4, "first_layer_to_nearest_ceramic_atom": {"W–O": {"least_angstrom": 2.04, "mean_angstrom": 2.24}, "W–Nb": {"least_angstrom": 2.61, "mean_angstrom": 3.11}}, "in_the_top_angstrom_of_a_cell_of_the_bare_face": "5 O and 2 Nb", "area_angstrom2": 100.8, "film_principal_strains": [0.0298, -0.0109], "angle_as_laid_between_film_shortest_in_plane_bond_and_face_shortest_repeat_degrees": 22.9, "k_mesh": [4, 2, 1], "electron_barrier_with_HSE06_edges_eV": 0.42, "ceramic_HSE06_gap_on_its_mesh_eV": 4.18, "barrier_range_over_the_middle_atoms_eV": 0.75, "barrier_definition": "The bulk's HSE06 conduction edge, lined up on the electrostatic potential at the slab's middle atoms, less the slab's r²SCAN+rVV10 Fermi level. The range is the span of those atoms' line-ups. That span is between single sites of a thin, relaxed slab, and isn't the mean's error. In 173 test designs the innermost atoms alone moved the mean by at most about 0.25 eV.", "bulk_HSE06_and_r2SCAN_edges_seconds_on_16_CPUs": 34, "crystals": ["Nb₂O₅ is indexed in C2/c, with a = 12.775 Å, b = 4.868 Å, c = 5.549 Å, β = 105.1°, as DFT relaxed it. It started from the Crystallography Open Database's entry 1528678, which PET-MAD relaxed first."], "structure_relaxed_by_PET_MAD": {"cell_angstrom": [[6.835, 0.0, 0.0], [-0.772, 14.743, 0.0], [0.0, 0.0, 28.622]], "elements": ["O", "O", "O", "O", "O", "O", "O", "O", "Nb", "Nb", "Nb", "Nb", "O", "O", "O", "O", "Nb", "Nb", "Nb", "Nb", "O", "O", "O", "O", "O", "O", "O", "O", "O", "O", "O", "O", "O", "O", "O", "O", "Nb", "Nb", "Nb", "Nb", "O", "O", "O", "O", "Nb", "Nb", "Nb", "Nb", "O", "O", "O", "O", "O", "O", "O", "O", "O", "O", "O", "O", "O", "O", "O", "O", "Nb", "Nb", "Nb", "Nb", "O", "O", "O", "O", "Nb", "Nb", "Nb", "Nb", "O", "O", "O", "O", "O", "O", "O", "O", "W", "W", "W", "W", "W", "W", "W", "W", "W", "W", "W", "W", "W", "W", "W", "W", "W", "W", "W", "W", "W", "W", "W", "W", "W", "W", "W", "W", "W", "W", "W", "W", "W", "W", "W", "W", "W", "W", "W", "W", "W", "W", "W", "W", "W", "W", "W", "W", "W", "W", "W", "W", "W", "W", "W", "W"], "positions_angstrom": [[2.577, 1.034, 5.5], [2.191, 8.405, 5.5], [-0.389, 14.46, 5.932], [-0.003, 7.089, 5.932], [0.567, 2.934, 6.226], [0.181, 10.305, 6.226], [4.447, 2.813, 6.386], [4.061, 10.184, 6.386], [2.459, 2.632, 6.434], [2.073, 10.003, 6.434], [2.106, 6.618, 6.453], [1.72, 13.99, 6.453], [2.406, 4.895, 5.97], [2.02, 12.266, 5.97], [5.759, 5.018, 7.196], [5.373, 12.39, 7.196], [5.933, 3.211, 7.415], [5.547, 10.582, 7.415], [5.808, 6.946, 7.417], [5.422, 14.318, 7.417], [3.912, 7.046, 7.075], [3.526, 14.417, 7.075], [1.11, 6.429, 7.998], [0.724, 13.801, 7.998], [2.33, 2.026, 8.12], [1.944, 9.398, 8.12], [6.578, 1.318, 8.31], [6.192, 8.69, 8.31], [0.539, 3.811, 9.027], [0.153, 11.182, 9.027], [4.784, 3.158, 9.089], [4.398, 10.53, 9.089], [5.743, 6.174, 9.51], [5.357, 13.545, 9.51], [2.858, 5.498, 9.834], [2.472, 12.87, 9.834], [0.945, 5.501, 9.843], [0.559, 12.872, 9.843], [1.108, 1.869, 9.9], [0.722, 9.241, 9.9], [1.449, 0.139, 10.266], [1.063, 7.511, 10.266], [4.326, 0.739, 10.394], [3.94, 8.11, 10.394], [4.297, 6.396, 10.795], [3.87, 13.715, 10.748], [4.408, 2.684, 10.778], [4.037, 10.121, 10.786], [2.505, 2.73, 10.858], [2.144, 10.161, 10.806], [6.456, 2.145, 11.238], [6.068, 9.524, 11.094], [0.672, 4.964, 11.635], [0.334, 12.414, 11.653], [4.824, 4.395, 11.776], [4.534, 11.8, 11.693], [5.785, 6.85, 12.212], [5.298, 14.24, 12.345], [3.18, 6.809, 12.736], [2.707, 13.591, 12.359], [4.35, 1.722, 12.828], [4.197, 9.275, 12.79], [1.266, 1.385, 13.299], [1.116, 8.681, 12.822], [6.207, 1.212, 13.079], [6.118, 8.595, 12.947], [6.306, 4.816, 13.153], [5.963, 12.308, 13.156], [6.144, 3.144, 14.15], [6.266, 10.612, 13.607], [3.415, 3.699, 14.334], [2.264, 10.683, 14.196], [2.844, 1.83, 14.185], [2.709, 8.751, 13.89], [3.009, 5.634, 14.258], [2.468, 12.615, 13.914], [1.067, 4.985, 14.332], [0.486, 13.007, 14.476], [5.171, 5.741, 14.401], [4.373, 12.576, 14.429], [5.847, 0.723, 15.005], [5.918, 8.389, 14.849], [2.553, 14.582, 14.78], [1.678, 7.297, 14.848], [7.285, 8.092, 16.387], [4.744, 9.094, 16.436], [2.336, 10.305, 16.316], [6.612, 11.282, 16.567], [4.189, 12.31, 16.477], [1.578, 13.485, 16.383], [5.997, 14.523, 16.553], [3.454, 15.425, 16.454], [0.978, 16.569, 16.696], [5.373, 17.561, 16.192], [2.751, 18.541, 16.459], [0.242, 19.6, 16.43], [4.561, 20.62, 16.404], [2.939, 7.095, 16.493], [0.741, 6.527, 18.612], [5.104, 7.577, 18.635], [2.595, 8.657, 18.681], [6.963, 9.695, 18.613], [4.429, 10.714, 18.663], [1.983, 11.8, 18.646], [6.318, 12.813, 18.676], [3.795, 13.872, 18.66], [1.32, 14.913, 18.732], [5.618, 15.976, 18.682], [3.176, 17.041, 18.68], [0.61, 18.131, 18.707], [4.953, 19.135, 18.624], [2.469, 20.198, 18.672], [7.269, 8.093, 20.887], [4.773, 9.146, 20.887], [2.276, 10.199, 20.887], [6.616, 11.252, 20.887], [4.119, 12.306, 20.887], [1.623, 13.359, 20.887], [5.962, 14.412, 20.887], [3.466, 15.465, 20.887], [0.969, 16.518, 20.887], [5.308, 17.571, 20.887], [2.812, 18.624, 20.887], [0.316, 19.677, 20.887], [4.654, 20.73, 20.887], [2.93, 7.04, 20.887], [0.761, 6.514, 23.122], [5.1, 7.567, 23.122], [2.603, 8.62, 23.122], [6.942, 9.673, 23.122], [4.446, 10.726, 23.122], [1.95, 11.779, 23.122], [6.289, 12.832, 23.122], [3.792, 13.885, 23.122], [1.296, 14.938, 23.122], [5.635, 15.991, 23.122], [3.139, 17.044, 23.122], [0.642, 18.097, 23.122], [4.981, 19.15, 23.122], [2.485, 20.203, 23.122]]}, "structure_relaxed_by_DFT": {"cell_angstrom": [[6.835, 0.0, 0.0], [-0.772, 14.743, 0.0], [0.0, 0.0, 28.622]], "elements": ["O", "O", "O", "O", "O", "O", "O", "O", "Nb", "Nb", "Nb", "Nb", "O", "O", "O", "O", "Nb", "Nb", "Nb", "Nb", "O", "O", "O", "O", "O", "O", "O", "O", "O", "O", "O", "O", "O", "O", "O", "O", "Nb", "Nb", "Nb", "Nb", "O", "O", "O", "O", "Nb", "Nb", "Nb", "Nb", "O", "O", "O", "O", "O", "O", "O", "O", "O", "O", "O", "O", "O", "O", "O", "O", "Nb", "Nb", "Nb", "Nb", "O", "O", "O", "O", "Nb", "Nb", "Nb", "Nb", "O", "O", "O", "O", "O", "O", "O", "O", "W", "W", "W", "W", "W", "W", "W", "W", "W", "W", "W", "W", "W", "W", "W", "W", "W", "W", "W", "W", "W", "W", "W", "W", "W", "W", "W", "W", "W", "W", "W", "W", "W", "W", "W", "W", "W", "W", "W", "W", "W", "W", "W", "W", "W", "W", "W", "W", "W", "W", "W", "W", "W", "W", "W", "W"], "positions_angstrom": [[2.577, 1.034, 5.5], [2.191, 8.405, 5.5], [-0.389, 14.46, 5.932], [-0.003, 7.089, 5.932], [0.567, 2.934, 6.226], [0.181, 10.305, 6.226], [4.447, 2.813, 6.386], [4.061, 10.184, 6.386], [2.459, 2.632, 6.434], [2.073, 10.003, 6.434], [2.106, 6.618, 6.453], [1.72, 13.99, 6.453], [2.406, 4.895, 5.97], [2.02, 12.266, 5.97], [5.759, 5.018, 7.196], [5.373, 12.39, 7.196], [5.933, 3.211, 7.415], [5.547, 10.582, 7.415], [5.808, 6.946, 7.417], [5.422, 14.318, 7.417], [3.912, 7.046, 7.075], [3.526, 14.417, 7.075], [1.11, 6.429, 7.998], [0.724, 13.801, 7.998], [2.33, 2.026, 8.12], [1.944, 9.398, 8.12], [6.578, 1.318, 8.31], [6.192, 8.69, 8.31], [0.539, 3.811, 9.027], [0.153, 11.182, 9.027], [4.784, 3.158, 9.089], [4.398, 10.53, 9.089], [5.743, 6.174, 9.51], [5.357, 13.545, 9.51], [2.858, 5.498, 9.834], [2.472, 12.87, 9.834], [0.945, 5.501, 9.843], [0.559, 12.872, 9.843], [1.108, 1.869, 9.9], [0.722, 9.241, 9.9], [1.449, 0.139, 10.266], [1.063, 7.511, 10.266], [4.326, 0.739, 10.394], [3.94, 8.11, 10.394], [4.295, 6.406, 10.832], [3.863, 13.728, 10.774], [4.409, 2.713, 10.805], [4.038, 10.125, 10.8], [2.498, 2.75, 10.826], [2.14, 10.17, 10.788], [6.459, 2.153, 11.189], [6.069, 9.538, 11.062], [0.669, 4.97, 11.608], [0.301, 12.417, 11.628], [4.829, 4.398, 11.749], [4.506, 11.789, 11.67], [5.782, 6.871, 12.174], [5.273, 14.236, 12.352], [3.184, 6.755, 12.641], [2.688, 13.624, 12.332], [4.342, 1.784, 12.774], [4.174, 9.275, 12.772], [1.24, 1.411, 13.211], [1.115, 8.638, 12.746], [6.176, 1.237, 13.067], [6.121, 8.623, 12.96], [6.335, 4.835, 13.181], [5.93, 12.321, 13.189], [6.132, 3.143, 14.082], [6.292, 10.614, 13.607], [3.425, 3.699, 14.308], [2.228, 10.694, 14.162], [2.789, 1.79, 14.203], [2.675, 8.743, 13.883], [3.028, 5.626, 14.202], [2.375, 12.617, 13.875], [1.11, 4.934, 14.263], [0.417, 13.113, 14.433], [5.17, 5.778, 14.346], [4.293, 12.503, 14.337], [5.866, 0.769, 14.993], [5.894, 8.373, 14.819], [2.572, 14.586, 14.717], [1.636, 7.274, 14.798], [7.276, 8.095, 16.341], [4.721, 9.074, 16.4], [2.315, 10.253, 16.259], [6.61, 11.235, 16.537], [4.187, 12.283, 16.409], [1.612, 13.475, 16.344], [6.008, 14.404, 16.461], [3.498, 15.403, 16.436], [0.964, 16.549, 16.595], [5.35, 17.557, 16.185], [2.79, 18.517, 16.391], [0.234, 19.581, 16.398], [4.574, 20.6, 16.378], [2.937, 7.062, 16.426], [0.753, 6.5, 18.552], [5.103, 7.546, 18.566], [2.585, 8.615, 18.602], [6.957, 9.658, 18.572], [4.426, 10.689, 18.593], [1.981, 11.769, 18.573], [6.314, 12.793, 18.61], [3.791, 13.846, 18.586], [1.31, 14.888, 18.647], [5.627, 15.947, 18.598], [3.162, 17.009, 18.603], [0.615, 18.098, 18.629], [4.964, 19.107, 18.572], [2.473, 20.165, 18.606], [7.269, 8.065, 20.815], [4.773, 9.118, 20.815], [2.276, 10.171, 20.815], [6.615, 11.224, 20.815], [4.119, 12.277, 20.815], [1.623, 13.33, 20.815], [5.962, 14.383, 20.815], [3.465, 15.436, 20.815], [0.969, 16.489, 20.815], [5.308, 17.542, 20.815], [2.812, 18.595, 20.815], [0.315, 19.648, 20.815], [4.654, 20.702, 20.815], [2.93, 7.012, 20.815], [0.76, 6.485, 23.051], [5.1, 7.538, 23.051], [2.603, 8.591, 23.051], [6.942, 9.644, 23.051], [4.446, 10.697, 23.051], [1.95, 11.75, 23.051], [6.288, 12.804, 23.051], [3.792, 13.857, 23.051], [1.296, 14.91, 23.051], [5.635, 15.963, 23.051], [3.139, 17.016, 23.051], [0.642, 18.069, 23.051], [4.981, 19.122, 23.051], [2.485, 20.175, 23.051]]}, "notes_on_the_results": {"warnings": ["The ceramic itself would cleave for less than the work of adhesion, at 1.97 J/m²."]}, "run_times": ["search of a film's placings with PET-MAD (140 atoms): 270 s on 16 vCPUs (AMD EPYC).", "r²SCAN+rVV10 relaxation of a slab, 5 runs (56 to 140 atoms): 34 to 625 s each on 16 vCPUs (AMD EPYC, Intel Xeon).", "r²SCAN+rVV10 levels of a slab (140 atoms): 138 s on 16 vCPUs (Intel Xeon)."]}